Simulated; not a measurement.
{"step": "Ti(CH3)Cl3* + H* → TiCl3* + CH4*", "covered_by": "H*, 24 in the cell, or 17.1 a nm²", "face": "Al₃Ti(110)", "about": "Part of a network of reactions for the thermal atomic layer deposition of Al3Ti on itself. The slab was cut from the crystal at rev-vdW-DF2's lattice (a = 3.833, c = 8.610 Å), and is 8.1 Å thick, with its lowest 57% of atoms held and Al outermost. In rev-vdW-DF2 it had the lowest surface energy of 23 endings of 9 low-index faces that aren't polar, each in its smallest cell, at chemical potentials midway between those of the film's equilibria with its two neighbouring solids. In rev-vdW-DF2's tests of this slab with Cl, CO and an adatom, a finer k-mesh than the energies' moved an energy of adsorption by up to 0.03 eV (1.9%), a wider cell (where the site was the same) by 0.007 eV (0.5%), and more held layers by 0.07 eV (4.5%), where the percentages are of those energies' mean size.", "method": "Plane-wave PAW DFT in our DFT code. rev-vdW-DF2 made the structures and vibrations, from starts that learned potentials proposed, and r²SCAN+rVV10, optB88-vdW and RPBE are single points on those structures. optB88-vdW is close kin to rev-vdW-DF2, so their agreement shows little. RPBE has no dispersion, so it binds large fragments too weakly, to the slab and to each other. A star marks what is adsorbed. Energies are electronic, with no zero-point energy unless they say so. PET-MAD ran with D3 dispersion. The slab is Al66Ti18, with its lowest 48 atoms held, in a cell of 1.40 nm² by 27.5 Å, with a dipole correction. Its k-mesh is 2×2 shifted for structures and 3×3 shifted for energies, which are extrapolated from a Gaussian smearing of 0.2 eV. Each energy had a search for lower electronic states. rev-vdW-DF2's also tested for a magnet, and the other methods have spin only where it found one. In a bond or a structure the slab's atoms are marked (s) and the layer's (l), and z is from the slab's highest atom under the layer alone. Atoms count as bonded within 1.22 times the sum of their covalent radii plus 0.1 Å, and hollows of different stacking aren't told apart. Wavenumbers are with the slab held still, so by the reduced mass the stretch of a bond to one of its atoms is too low, by up to about half where that atom is much the lighter. The layer is held still too, so the stretch of a heavy atom's bond to one of its light atoms can be several times too low. The layer's copies are spectators, and whatever the equation names is added to them. Every structure has that same count, which stay whole on the slab but are arranged anew, and its energy is taken against the layer alone, as its own search arranged it, which needn't be the lowest way. What is added can squeeze the spectators into the rest of a small cell, which can cost more than on a wide face at this coverage. Only a metal atom that is added, bare or in a complex, may bond to spectators, and not if one of its ligands is their like. Any other bond to one counts as another species, and so as another step. Whether such a layer would form, or last at a process's temperature, isn't tested here. Each reactant and product is at its lowest found, in a cell of its own with the whole layer. But Ti(CH3)Cl3* was sought by landing the free molecule, so a lower form may lie behind a barrier. A path may pass through such a form, and the values still count from the given one.", "the_layer_alone_in_rev-vdW-DF2": {"copies_by_their_bonds": {"H to 2 Al": 11, "H to 1 Al and 1 Ti": 8, "H to 2 Al and 1 Ti": 5}}, "search": "The learned potential PET-MAD began 18 scans and 40 guesses with the bonds half made, tried tops in 80 further arrangements of the spectators, and refined the lowest. A further search put DFT's top on the clean face among the spectators. DFT tried only the lowest few paths, and a lower one may exist. Moves between sites, of the spectators too, are taken to be faster than the step.", "known_errors": ["Against 15 barriers of small molecules on Ru, Rh, Ir and NiAl, derived from measurements (three are those of functionals that match molecular beams, one of them RPBE), the mean absolute error was 0.41 eV (46% of the mean size) in rev-vdW-DF2, 0.50 (55%) in r²SCAN+rVV10, 0.35 (39%) in optB88-vdW and 0.16 (18%) in RPBE. On average rev-vdW-DF2 put the 7 from the gas 0.56 eV (77%) too low, the 5 splittings on the surface 0.29 eV (31%) too low and the 3 recombinations 0.28 eV (22%) too high. In rev-vdW-DF2, 29 differences between them of over 0.2 eV (0.87 on average) were 58% off, and 86% had the right sign. So rev-vdW-DF2 missed our pass mark (0.2 eV and 25%, with differences under 50% off and 85% right in sign). RPBE met it. Trends between faces are barely tested. No measured case had a halogen, a precursor or a large ligand, or was on Mo or a silicide.", "In all 26 whole reactions that were checked against tabulated enthalpies (of metal halides, carbonyls and RuO₄), all four methods put the way from the gaseous precursor to the film too far uphill, by a mean 1.6 to 1.9 eV a molecule (47% to 57% of the mean size). Their spread doesn't show this error, and how it's shared among the steps is unknown.", "That check is of clean faces. Among spectators only two values were checked, water's binding among O on Ru and CO's barrier to burning among O on Rh (with 0.44 of a layer, against the measured 0.5), and the mean absolute error was 0.18 eV (20% of the mean size) in rev-vdW-DF2, 0.33 (37%) in r²SCAN+rVV10, 0.18 (21%) in optB88-vdW and 0.27 (30%) in RPBE. These are too few for a pass.", "A lower arrangement may exist. A fragment that is no step's reactant has seldom had such a start.", "Of 161 random states and tops on covered faces, a search twice as long from another seed found one lower by over 0.1 eV for 29 (18%), by 1.12 eV at most, and only a higher one for 25. It found one for 1 of the 2 that had none.", "In 14 random cases with no spin in the narrower cells, VASP's r²SCAN+rVV10 gave the saddles' heights over their two ends within 0.008 eV of this program's on average (1.0% of their mean size), and 0.04 eV at worst."], "outcome": "The top is a saddle that was converged on DFT's forces, with a negative curvature along its mode. DFT relaxations from its two sides gave the structures before and after it. Those could stop at 0.05 eV/Å, so either may be a shelf and no true minimum.", "top_above_the_reactants_eV": {"covered": {"rev-vdW-DF2": 0.48, "r²SCAN+rVV10": 0.28, "optB88-vdW": 0.68}, "clean": {"rev-vdW-DF2": 0.96, "r²SCAN+rVV10": 0.99, "optB88-vdW": 0.95, "RPBE": 0.74}}, "rise_of_the_top_from_the_clean_face_eV": {"rev-vdW-DF2": 0.88, "r²SCAN+rVV10": 0.64, "optB88-vdW": 0.93, "RPBE": 1.21, "range": "0.57 eV, 62% of their mean size (0.29 eV without RPBE)", "signs": "agree"}, "rates": {"about": "By transition-state theory, at kT/h over the highest in free energy of the top and the two sides, with no tunnelling, diffusion or count of equivalent paths. Where two fragments meet, a constant is per site, and is to be multiplied by both coverages. The adsorbate's atoms vibrate harmonically on a rigid slab, with imaginary modes and those under 50 cm⁻¹ raised to that, which understates the entropy of what is loosely bound. They leave out the layer's own vibrations and the entropy of its arrangements. The products apart have no energy here, so no rise to them is counted.", "°C": [200, 300, 400], "forward": {"rev-vdW-DF2_zero_point_change_to_the_top_eV": 0.02, "rev-vdW-DF2_prefactor_over_the_top_at_300_°C_per_s": "1.7e+11", "log10_rate_constant_per_s": {"rev-vdW-DF2": [5.9, 6.9, 7.5], "r²SCAN+rVV10": [8.0, 8.6, 8.9], "optB88-vdW": [3.7, 5.1, 6.0], "RPBE": [-0.6, 1.5, 2.9], "range": [8.6, 7.1, 6.0], "range_without_RPBE": [4.3, 3.5, 2.9]}}}, "in_rev-vdW-DF2": {"apart": {"Ti(CH3)Cl3*": "Cl to 1 Al; Ti to a spectator's H", "H*": "H to 2 Al"}, "along_the_path": {"before": {"eV_against_the_top_on_the_structures_mesh": -0.3, "parting_Ti1–C2_Å": 2.13, "forming_C2–H9_Å": 2.24, "bonded": "Ti to 5 Al; Cl to 1 Al (×3); H to 1 Al"}, "top": {"eV_against_the_top_on_the_structures_mesh": 0.0, "parting_Ti1–C2_Å": 2.26, "forming_C2–H9_Å": 1.51, "bonded": "Ti to 5 Al; Cl to 1 Al (×3); H to 1 Al"}, "after": {"eV_against_the_top_on_the_structures_mesh": -1.3, "parting_Ti1–C2_Å": 4.67, "forming_C2–H9_Å": 1.1, "bonded": "Ti to 5 Al and 1 Ti; Cl to 1 Al (×2); Ti to a spectator's H"}}, "at_the_top": {"bonds_to_the_slab_Å": {"Ti1–Al(s)": [2.68, 2.85, 2.9, 3.05, 3.22], "Cl6–Al(s)": [2.32], "Cl7–Al(s)": [2.32], "Cl8–Al(s)": [2.32], "H9–Al(s)": [1.9]}, "own_bonds_Å": {"Ti1–C2": 2.26, "C2–H3": 1.11, "C2–H4": 1.1, "C2–H5": 1.1, "Ti1–Cl6": 2.45, "Ti1–Cl7": 2.53, "Ti1–Cl8": 2.51, "Ti1–H9": 1.79}, "bader_charge_e": -1.51, "bader_charges_e": {"Ti1": 1.39, "C2": -0.29, "H3": 0.01, "H4": 0.03, "H5": 0.02, "Cl6": -0.74, "Cl7": -0.75, "Cl8": -0.75, "H9": -0.43}, "work_function_eV": {"the_layer_alone": 4.11, "with_it": 4.44}, "wavenumbers_cm-1": "891i 74 80 93 142 148 169 179 187 204 222 226 241 266 279 303 395 559 786 952 1171 1368 1402 1567 2886 3004 3058", "to_the_nearest_spectators_Å": ["Cl8–H(l) 2.60", "Cl7–H(l) 2.62", "Cl7–H(l) 2.68"], "structure_Å": "Ti1 0.00 0.00 1.47; C2 -1.41 0.85 3.02; H3 -0.83 0.28 3.77; H4 -2.42 0.42 2.94; H5 -1.47 1.89 3.37; Cl6 1.55 1.76 2.20; Cl7 1.87 -1.52 2.24; Cl8 -1.19 -2.09 2.21; H9 -1.10 1.41 1.65; Al(s) 0.45 -0.19 -1.33; Al(s) 1.89 -2.16 0.01; Al(s) -0.98 1.87 -0.19; Al(s) -0.96 -2.23 -0.09; Al(s) 1.84 1.85 -0.10; H(l) -2.44 -3.29 0.28; H(l) 3.32 -0.92 0.14; H(l) 3.38 -3.11 0.69"}}, "notes": ["Ti(CH3)Cl3* is bound differently on the clean face (Ti to 4 Al and 1 Ti; C to 1 Al; Cl to 1 Al (×3)), so the two faces' values are of unlike states."], "run_times": ["a search for a fragment's layers with the learned potential PET-MAD (117 atoms): 3,284 s on 16 vCPUs (AMD EPYC).", "anneals by molecular dynamics, and relaxations with a learned potential, and not DFT (108 atoms): 107 s on one shared H100.", "relaxations with a learned potential, and not DFT (108 atoms): 2 s on one shared H100.", "rev-vdW-DF2 relaxation of a slab in our DFT code, 5 runs (108 atoms): 65 to 165 s each on 16 vCPUs (AMD EPYC, Intel Xeon).", "rev-vdW-DF2 single point on a slab in our DFT code, with a search for lower electronic states, 4 runs (108 to 117 atoms): 59 to 470 s each on 16 vCPUs (AMD EPYC, Intel Xeon).", "a search for a fragment's poses with the learned potential PET-MAD (92 atoms): 869 s on 16 vCPUs (Intel Xeon).", "a search for a step's saddles with the learned potential PET-MAD, 3 runs (93 to 117 atoms): 816 to 2,724 s each on 16 vCPUs (AMD EPYC).", "a search for a fragment's poses among spectators with the learned potential PET-MAD (116 atoms): 1,170 s on 16 vCPUs (Intel Xeon).", "rev-vdW-DF2 search for a saddle and its ends in our DFT code, with the learned potential PET-MAD choosing the steps, 3 runs (117 atoms): 777 to 1,651 s each on 16 vCPUs (AMD EPYC, Intel Xeon).", "r²SCAN+rVV10 single point on a slab in our DFT code, with a search for lower electronic states, 2 runs (108 to 117 atoms): 124 to 215 s each on 16 vCPUs (AMD EPYC, Intel Xeon).", "optB88-vdW single point on a slab in our DFT code, with a search for lower electronic states, 2 runs (108 to 117 atoms): 44 to 78 s each on 16 vCPUs (AMD EPYC, Intel Xeon).", "RPBE single point on a slab in our DFT code, with a search for lower electronic states, 2 runs (108 to 117 atoms): 29 to 105 s each on 16 vCPUs (AMD EPYC, Intel Xeon).", "rev-vdW-DF2 force constants of an adsorbate by finite differences in our DFT code, 2 runs (117 atoms): 484 to 1,011 s each on 16 vCPUs (Intel Xeon)."]}